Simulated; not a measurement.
{"formula": "La2ZnS4", "space_group": "Pnma", "property": "electric field gradients and quadrupole couplings", "method": {"name": "r²SCAN+rVV10", "program": "dft", "known_error": "In our tests on 74 crystals, 83 quadrupole couplings of various elements lay typically 10% from the measured ones, and within 25% four times in five, though small ones can be far off."}, "notes": ["The gradients are for atoms at rest. Vzz is the tensor's principal value of largest size. A coupling is the size of eQVzz/h, for the isotope's tabulated quadrupole moment Q (Stone, IAEA, INDC(NDS)-0833, 2021). A site's number counts its element's sites in the structure's order.", "The remaining notes are on the crystal's structure and ground state.", "The gap in r²SCAN+rVV10 is typically 20 to 30% too narrow, by our tests."], "caution": "Some of these results are doubtful; see the notes after them.", "structure": {"cell": {"a": 14.112, "b": 8.438, "c": 6.4}, "sites": [["La", "4a", 0, 0, 0], ["La", "4c", 0.229, 0.25, 0.4829], ["Zn", "4c", 0.4051, 0.25, 0.9066], ["S", "4c", 0.0616, 0.25, 0.7329], ["S", "4c", 0.4101, 0.25, 0.2645], ["S", "8d", 0.1693, 0.5291, 0.2515]], "relaxed_in": "r²SCAN+rVV10", "starting_structure": "a guess, made by putting other elements into another crystal's structure, and relaxing or resizing it with learned potentials"}, "values": {"sites": {"La1": {"Vzz_1e21_V_per_m2": -5.63, "asymmetry": 0.6, "Vzz_axis": "at 45° to its shortest bond (to S)", "isotope": "139La", "quadrupole_coupling_size_MHz": 28.1, "highest_NQR_line_MHz": 5.78}, "La2": {"Vzz_1e21_V_per_m2": 6.46, "asymmetry": 0.2, "Vzz_axis": "at 75° to its shortest bond (to S)", "isotope": "139La", "quadrupole_coupling_size_MHz": 32.2, "highest_NQR_line_MHz": 6.86}, "Zn": {"Vzz_1e21_V_per_m2": -1.65, "asymmetry": 0.87, "isotope": "67Zn", "quadrupole_coupling_size_MHz": 4.86, "highest_NQR_line_MHz": 1.31}, "S1": {"Vzz_1e21_V_per_m2": 5.16, "asymmetry": 0.19, "isotope": "33S", "quadrupole_coupling_size_MHz": 8.65, "highest_NQR_line_MHz": 4.35}, "S2": {"Vzz_1e21_V_per_m2": 5.27, "asymmetry": 0.3, "isotope": "33S", "quadrupole_coupling_size_MHz": 8.85, "highest_NQR_line_MHz": 4.49}, "S3": {"Vzz_1e21_V_per_m2": 4.98, "asymmetry": 0.16, "isotope": "33S", "quadrupole_coupling_size_MHz": 8.36, "highest_NQR_line_MHz": 4.2}}}, "ground_state": {"method": "r²SCAN+rVV10", "program": "dft", "energy_above_hull_meV_per_atom": 95, "magnetic_order": "none"}, "notes_on_the_results": {"notes": ["Where the asymmetry is near 1, Vzz's sign and axis say little."]}, "run_times": {"this_property": ["r²SCAN+rVV10 single point with electric field gradients (28 atoms, 48 k-points): 22 s on 16 vCPUs (AMD EPYC)."]}}